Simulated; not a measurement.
{"formula": "EuGd2O4", "space_group": "Fd-3m", "property": "a calculation that gave no result", "of": {"calculation": "magnetocrystalline anisotropy", "settings": {"functional": "r2SCAN", "self-consistent": true}}, "method": {"name": "magnetocrystalline anisotropy, for the crystal as relaxed in r²SCAN", "program": "dft"}, "notes": ["The remaining notes are on the crystal's structure and ground state.", "r²SCAN can make the volume of a compound of divalent Eu 5% too small.", "r²SCAN puts europium's filled 4f states too high, so the real gap may be much wider than r²SCAN's.", "r²SCAN can choose the wrong magnetic order, or give one to a crystal that really has none."], "caution": "The crystal's structure or ground state is in some doubt; see the notes after the results.", "structure": {"origin_choice": 2, "cell": {"a": 9.862}, "sites": [["Eu", "8a", 0.125, 0.125, 0.125], ["Gd", "16d", 0.5, 0.5, 0.5], ["O", "32e", 0.2647, 0.2647, 0.2647]], "relaxed_in": "r²SCAN", "starting_structure": "a calculated one from the Open Quantum Materials Database"}, "ground_state": {"method": "r²SCAN", "program": "dft", "energy_above_hull_meV_per_atom": 36, "magnetic_order": "antiferromagnetic", "kind_of_order_is_decided_in_this_method": false}, "notes_on_the_results": {"notes": ["The anisotropy is not settled, since the spins' response to spin–orbit coupling comes out unstable. An unstable response may be the method's fault, or the calculated collinear order may be no minimum.", "The remaining notes are on the crystal's structure and ground state.", "Another structure of this formula, one built by analogy with a form of EuY₂O₄, in space group Pnma, lies 12 meV per atom below the crystal.", "The magnetic order is undecided, since the lowest states are too close to rank with confidence.", "The gap depends on the order: in r²SCAN and on the same k-points, another state, with a net moment of 7.0 μB per formula unit, has a gap that is 0.15 eV narrower."]}, "run_times": {"this_calculation": ["r²SCAN single point with force-theorem magnetic anisotropy, stopped by an error, 3 runs (14 atoms, 4×4×4 k-mesh, spin-polarised): 99 s to 5.9 min each on 16 vCPUs (Intel Xeon), summing to 9.5 min."]}}